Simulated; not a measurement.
{"formula": "HfCo6Zn5", "space_group": "Cmmm", "property": "electric field gradients and quadrupole couplings", "method": {"name": "r²SCAN", "program": "dft", "known_error": "In our tests on 74 crystals, none a known magnet or with a U, 83 quadrupole couplings lay typically 10% from the measured ones, but small ones can be far off, and in four salts with nearly degenerate d orbitals Fe's Mössbauer splittings were mostly 1.6 to 3 times too large."}, "notes": ["The gradients are for atoms at rest. Vzz is the tensor's principal value of largest size. A coupling is the size of eQVzz/h, for the isotope's tabulated quadrupole moment Q (Stone, IAEA, INDC(NDS)-0833, 2021). A site's number counts its element's sites in the structure's order.", "Spin–orbit coupling is left out, which can move the gradients at and beside Hf. In our tests it moved some heavy elements' by next to nothing, and Bi's in Bi₂Se₃ by over half.", "The gradients are those of the magnetic state, whose order, uneven filling of the orbitals or slight distortion can give a site a gradient or an asymmetry that the structure's symmetry forbids. Where it makes a site's atoms differ, the largest is given. An NQR line leaves out the hyperfine field of that order, which would split it.", "The remaining notes are on the crystal's structure and ground state.", "r²SCAN puts the magnetic metals Cr, Fe and Co too low in energy beside many of their compounds, so one that has been made can seem unstable, most of all where that element is among its competing phases.", "r²SCAN can give a metal moments that are too large, or that the real one lacks, and can choose the wrong order."], "caution": "Some of these results are doubtful; see the notes after them.", "structure": {"cell": {"a": 4.155, "b": 12.468, "c": 5.814}, "sites": [["Hf", "2a", 0, 0, 0], ["Co", "4l", 0, 0.5, 0.2597], ["Co", "8n", 0, 0.1732, 0.2576], ["Zn", "2d", 0, 0, 0.5], ["Zn", "4i", 0, 0.336, 0], ["Zn", "4j", 0, 0.3393, 0.5]], "relaxed_in": "r²SCAN", "starting_structure": "a guess, made by putting other elements into a known structure and scaling its cell"}, "values": {"sites": {"Hf": {"Vzz_1e21_V_per_m2": -5.28, "asymmetry": 0.05, "isotope": "177Hf", "quadrupole_coupling_size_MHz": 430, "highest_NQR_line_MHz": 92.2}, "Co1": {"Vzz_1e21_V_per_m2": -1.04, "asymmetry": 0.33, "Vzz_axis": "along b", "isotope": "59Co", "quadrupole_coupling_size_MHz": 10.5, "highest_NQR_line_MHz": 2.23}, "Co2": {"Vzz_1e21_V_per_m2": 1.23, "asymmetry": 0.72, "Vzz_axis": "at 88° to its shortest bond (to Zn)", "isotope": "59Co", "quadrupole_coupling_size_MHz": 12.5, "highest_NQR_line_MHz": 2.53}, "Zn1": {"Vzz_1e21_V_per_m2": 1.73, "asymmetry": 0.21, "isotope": "67Zn", "quadrupole_coupling_size_MHz": 5.09, "highest_NQR_line_MHz": 1.51}, "Zn2": {"Vzz_1e21_V_per_m2": 1.05, "asymmetry": 0.75, "isotope": "67Zn", "quadrupole_coupling_size_MHz": 3.11, "highest_NQR_line_MHz": 0.857}, "Zn3": {"Vzz_1e21_V_per_m2": -1.15, "asymmetry": 0.04, "isotope": "67Zn", "quadrupole_coupling_size_MHz": 3.4, "highest_NQR_line_MHz": 1.02}}}, "ground_state": {"method": "r²SCAN", "program": "dft", "energy_above_hull_meV_per_atom": 124, "magnetic_order": "antiferromagnetic"}, "notes_on_the_results": {"notes": ["By Löwdin's projections, Co1's d orbitals hold 8.04 electrons, and dxy + dx²−y² − (dxz + dyz)/2 − dz² is −0.06, with z along the axis of Vzz; Co2's d orbitals hold 7.95 electrons, and dxy + dx²−y² − (dxz + dyz)/2 − dz² is +0.05, with z along the axis of Vzz. These counts move charge from anions to cations, so they compare only between sites with like neighbours, and to about 0.03 electron. A positive imbalance makes Vzz more positive, but uneven p orbitals, which aren't counted, often outweigh it.", "At Hf, Zn1, Zn2 and Zn3, a coarser mesh of k-points may change the gradient by up to a quarter, or by 0.04 × 10²¹ V/m² where it is small."]}, "run_times": {"this_property": ["r²SCAN single point with electric field gradients, 2 runs (24 atoms, spin-polarised): 84 s (288 k-points) and 2.8 min (648 k-points) on 16 vCPUs (AMD EPYC).", "r²SCAN single point (24 atoms, 288 k-points, spin-polarised): 81 s on 16 vCPUs (AMD EPYC).", "Together these used 88 vCPU-minutes."]}}